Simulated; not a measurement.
{"formula": "Pd3SbAs", "space_group": "C2/m", "property": "orbital make-up of the electronic states", "method": {"name": "r²SCAN, with Löwdin's projections of the states", "program": "our DFT code", "known_error": "In our tests on 61 crystals, our DFT code and VASP agreed within 0.05 eV on a centre and 1 point on a share nine times in ten, but another choice of orbitals often changes a share by 10 to 60% of itself, and typically moves a centre by 0.1 eV, or by 0.3 for an early metal's d and 0.7 for a metal's p."}, "notes": ["Our DFT code projects the states on free atoms' orbitals, made orthogonal by Löwdin's method, and our own script averages over energy, so counts and shares are approximate.", "A shell's centre is the mean energy of the middle 80% of its filled states, over all its element's atoms, and its marks are the means around their 10% and 90% points. Its count includes its share of the bonds, so a formally empty shell has one too.", "Energies are from the Fermi level, and states are counted down to −12 eV, or −17 for Sb 5s, Sb 5p, As 4s and As 4p. A shell may have gaps between its marks, so its centre is a mean and needn't be a level. Weight in a distant band can pull a mark far out, and the centre too.", "Densities of states are of both spins, and are converged to about 5%, except beside narrow peaks and in dips. Those at the Fermi level are averaged over about 0.1 eV, so beside a steep edge they take in its tail.", "The rest of the states lies in shells that aren't named, such as most elements' outer s, or in no orbital, as between the atoms. Most metals' empty p shells aren't projected on, so their neighbours' counts and shares take in part of that weight.", "These states are calculated without spin–orbit coupling, which would split Sb 5p."], "caution": "The crystal's structure or ground state is in some doubt; see the notes after the results.", "values": {"filled_shells": {"Pd 4d": {"electrons_per_atom": 9.2, "centre_eV": -3.37, "lower_mark_eV": -5.4, "upper_mark_eV": -1.7}, "Sb 5s": {"electrons_per_atom": 1.7, "centre_eV": -9.58, "lower_mark_eV": -11.2, "upper_mark_eV": -2.1}, "Sb 5p": {"electrons_per_atom": 3.1, "centre_eV": -4.03, "lower_mark_eV": -6.4, "upper_mark_eV": -0.8}, "As 4s": {"electrons_per_atom": 1.7, "centre_eV": -11.68, "lower_mark_eV": -12.8, "upper_mark_eV": -3.8}, "As 4p": {"electrons_per_atom": 3.4, "centre_eV": -4.38, "lower_mark_eV": -6.5, "upper_mark_eV": -0.9}}, "states_at_the_fermi_level_per_eV_per_atom": 0.33, "mean_states_per_eV_per_atom_in_ranges_from_the_fermi_level": {"−1.5 to 0 eV": 0.51, "−0.3 to 0 eV": 0.29, "0 to 0.3 eV": 0.39, "0 to 1.5 eV": 0.43}, "shares_at_the_fermi_level_percent": {"Pd 4d": 37, "As 4p": 24, "Sb 5p": 22, "Sb 5s": 4, "As 4s": 3, "the rest": 10}, "states_at_the_fermi_level_per_eV_per_atom_of_its_element": {"Pd 4d": 0.2, "Sb 5s": 0.06, "Sb 5p": 0.37, "As 4s": 0.042, "As 4p": 0.4}}, "structure": {"cell": {"a": 12.6, "b": 4.729, "c": 7.306, "beta": 123.86}, "sites": [["Pd", "4i", 0.1241, 0, 0.0289], ["Pd", "4i", 0.2162, 0, 0.7535], ["Pd", "4i", 0.3377, 0, 0.5162], ["Sb", "4i", 0.387, 0, 0.1943], ["As", "4i", 0.0954, 0, 0.3338]], "relaxed_in": "r²SCAN", "starting_structure": "a calculated one from the Alexandria database"}, "ground_state": {"method": "r²SCAN", "program": "our DFT code", "energy_above_hull_meV_per_atom": 62, "magnetic_order": "none"}, "notes_on_the_results": {"notes": ["Within 1.5 eV of the Fermi level the density of states, per eV and atom and averaged over about 0.1 eV, is highest (0.83) at the lower end of that range. Within 1.5 eV of the Fermi level it is lowest (0.27) at −0.35 eV.", "The remaining notes are on the crystal's structure and ground state.", "The crystal's relaxation began in space group P-1 with 10 atoms in the primitive cell, and ended within 0.03 Å of the higher symmetry of space group C2/m.", "Started from a learned potential's guess instead, DFT relaxes the crystal into another form, with space group P-1 and 17.92 Å³ per atom, which is 17 meV per atom lower, and which the energy above the hull doesn't count."]}, "run_times": {"this_property": ["Our DFT code, r²SCAN single point with density of states (10 atoms, 288 k-points, 1,815-point k-mesh for the density of states): 2.4 min on 16 vCPUs (Intel Xeon)."]}}